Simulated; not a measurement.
{"formula": "Bi2O2Se", "space_group": "C2/c", "property": "point defect", "of": {"defect": "interstitial O"}, "method": {"name": "r²SCAN+rVV10 supercell at one k-point, searched from several starting structures in PBEsol, corrected for its size, and set against HSE06's band edges", "program": "VASP 6.6.1, with our DFT code for the band edges and the permittivity, and pydefect 0.10.1 for the correction"}, "notes": ["Charges from +2 to −2 were calculated, in a supercell of 50 atoms whose images lie 9.7 Å apart. There, at one mean-value k-point, away from Γ, VASP relaxed 16 defect structures with PBEsol, and then, with r²SCAN+rVV10, the best at each charge that the defect held. A relaxation stops, often at its first step in the second functional, once it is predicted to gain under 4 meV more in the first or 8 meV in the second, and that gain is counted. One that runs out of steps may have up to 50 meV left. The size correction (after Kumagai and Oba) uses a static permittivity of 26 to 99 by axis.", "Each charge's spin was chosen at a k-point that splits degenerate levels, and in PBEsol unless another came close there, so a higher one may be the true one. Only its likeliest places were calculated, so a lower one may have been missed. Only the nearest neighbours are listed, so longer bonds may be left out.", "The remaining notes are on the crystal's structure and ground state.", "Without spin–orbit coupling, the gap in r²SCAN+rVV10 of a compound of Pb, Bi or Po can be far wider than the real one, as it is in PbTe and Bi₂Te₃.", "With spin–orbit coupling a gap in r²SCAN+rVV10 is usually too narrow, so it needn't be nearer the real one than the gap without."], "caution": "Some of these results are doubtful; see the notes after them.", "structure": {"cell": {"a": 9.985, "b": 6.789, "c": 6.963, "beta": 123.51}, "sites": [["Bi", "8f", 0.1355, 0.1845, 0.1679], ["O", "8f", 0.1146, 0.0965, 0.4808], ["Se", "4e", 0, 0.576, 0.25]], "relaxed_in": "r²SCAN+rVV10", "starting_structure": "a calculated one from the Alexandria database"}, "values": {"host_band_gap_eV": 1.61, "stable_charges": [2, 0, -2], "transition_levels": [{"charges": "+2/0", "above_valence_band_eV": 0.62, "below_conduction_band_eV": 0.99}, {"charges": "0/-2", "above_valence_band_eV": 1.14, "below_conduction_band_eV": 0.47}], "formation_energy_with_fermi_level_at_valence_band_top_eV": {"+2": -0.5, "+1": 0.37, "0": 0.74, "-1": 2.29, "-2": 3.02}, "formation_energy_with_fermi_level_in_mid_gap_eV": 0.74, "growth_for_these_energies": {"favours_the_defect": "most", "chemical_potentials_from_elements_at_0_K_eV": {"O": -1.61}, "in_equilibrium_with": ["the phases into which the crystal would decompose, in its place", "solid Bi₂O₃ from the Materials Project", "solid Bi₂OSe₂ from the Materials Project", "solid Bi₂O₂(SeO₃) from the Materials Project"]}, "opposite_growth": {"chemical_potentials_from_elements_at_0_K_eV": {"O": -2.24}, "in_equilibrium_with": ["the phases into which the crystal would decompose, in its place", "elemental Bi", "solid Bi₂O₃ from the Materials Project"], "adds_to_formation_energy_eV": 0.63}, "capture_of_a_carrier": {"charge_before": 1, "captures": "hole", "zero_phonon_line_eV": 0.87, "relaxation_energy_eV": 0.82, "mean_phonon_energy_meV": null, "huang_rhys_factor": null, "classical_barrier_to_nonradiative_capture_eV": null, "emission_peak_if_radiative_eV": null, "emission_width_at_300_K_eV": null}}, "ground_state": {"method": "r²SCAN+rVV10", "program": "our DFT code", "energy_above_hull_meV_per_atom": 127, "magnetic_order": "none"}, "repeats": [{"of": "the study of a defect", "report": ["Where the record gives no value, any figure that this repeat has for it isn't a value either.", "With r²SCAN+rVV10, our DFT code recomputed the charge states that are stable or nearly so, on VASP's structures, with its own PAW files and elemental energies. The conditions of growth, the permittivity and HSE06's shift of the band edges weren't recomputed. Our DFT code's orbitals weren't examined, so VASP's runs decide which states count, and which of them move with a band edge. VASP's values are in brackets. Counting from the valence-band top, it has (+2/0) at 0.63 eV (0.62 eV); (0/−2) at 1.13 eV (1.14 eV). The defect's formation energy in mid-gap is 0.73 eV (0.74 eV), and its cost there from its element is −0.88 eV (−0.87 eV), and its emission peaks at 0.04 eV (0.05 eV). The band is 0.50 eV wide (0.49 eV) at 300 K, but that keeps the phonons' energy from VASP's forces. The light is that of the transition that was picked from VASP's levels, and its relaxation is 0.85 eV (0.82 eV).", "The repeat doesn't remove any doubt that the notes give."], "run_times": {"this_calculation": ["Our DFT code, r²SCAN+rVV10 single point, 7 runs (1 k-point): from 23 s (50 atoms) to 52 s (51 atoms, charged cell) on 4 vCPUs (Intel Xeon), summing to 4.0 min.", "pydefect, finite-size charge corrections, 5 runs: 2 to 3 s each on 4 vCPUs, summing to 14 s.", "Our DFT code, r²SCAN+rVV10 single point with band energies, 2 runs (10 atoms, 100 k-points): 14 s (bands at 4 k-points) and 17 s (bands at 26 k-points) on 4 vCPUs (Intel Xeon).", "Together these used 19 vCPU-minutes."]}}], "notes_on_the_results": {"notes": ["Aligned by the mean electrostatic potential, HSE06's valence-band top lies 0.26 eV below r²SCAN+rVV10's, and its conduction-band bottom 0.09 eV above r²SCAN+rVV10's, whose gap is 1.26 eV with the supercell's settings. These values leave out spin–orbit coupling, which narrows the ground state's gap by 0.18 eV. Unless it is said below, a deep level stays put while those edges move, so its depth changes by that edge's shift.", "The level (+2/0) takes more than one electron at once (negative U), and there the charge +1 lies 0.25 eV higher. The level (0/−2) takes more than one electron at once (negative U), and there the charge −1 lies 0.40 eV higher.", "At a charge of −2, it has 3 Bi at 2.15 to 2.36 Å and 1 O at 2.55 Å, and one Se atom has moved 0.9 Å away from it. At a charge of 0, it has 1 Se at 1.81 Å. At a charge of +2, it has 1 Se at 1.84 Å, and one Se atom has moved 0.9 Å away from it.", "These energies put the crystal 56 meV per atom above its competing phases of other formulas, so it is taken as level with them, which narrows the chemical potentials' range or fixes them. From its element at 0 K, whatever else that would form, it costs 1.61 eV less.", "At a charge of +1 the defect can capture a hole from the valence-band top, which frees 0.87 eV. The atoms then rearrange, by 27.4 amu^½ Å in mass-weighted distance, and give 0.82 eV to phonons, so the emission peaks at 0.05 eV. Of that relaxation, 0.13 eV is the correction for the cell's size, mostly for the ions' polarisation beyond it. The motion and its forces are only those within the cell. An atom moves by 1.5 Å or more, so that distance is too long if a like site lies nearer. By the forces that set off that motion, the phonons' mean energy is 12 meV, and so the Huang–Rhys factor is 67. That makes the band 0.24 eV wide at half its height in the cold, and 0.49 eV at 300 K. The two states' parabolas cross 0.00 eV up, which is the classical barrier to capture without light. Any error in HSE06's gap passes into these energies. This capture is at the level (+2/+1), 0.87 eV above the valence-band top and 0.74 eV below the conduction-band bottom. That isn't among the levels above, since the state at a charge of +1 misses being stable by 0.25 eV where it comes nearest. In that state, with one unpaired electron and 59% of the atoms' spin on two Se, it has 1 Se at 1.77 Å. One pair of parabolas doesn't describe so long a move, so the phonons' energy, the Huang–Rhys factor and the barrier can't be trusted. By these energies so much of what the capture frees goes to phonons that it would hardly give light, so its peak and width are only for information. In our tests in GaN, this method's emission peaks were 0.15 to 0.9 eV too low.", "At a charge of +2 at least one starting structure didn't settle, or rearranged the whole cell, and is left out. Not every starting structure settled in the search for a distortion that traps a hole at a charge of −2, so a lower state at a charge of −1 may have been missed.", "O₂ is taken as no richer than at 1000 K and 1 bar, and all else is at 0 K. With the Fermi level less than 0.25 eV above the valence-band top, or less than 0.10 eV below the conduction-band bottom, its energy is below zero, so it would form until it had pushed the Fermi level back. No growth is in equilibrium with so unstable a crystal. Its own atoms' chemical potentials are on average 0.06 eV higher than those that are used, and one element's may be many times that, which would shift the formation energies, but not the levels.", "The remaining notes are on the crystal's structure and ground state.", "The crystal lies 127 meV per atom above another structure of this formula, one from the Materials Project in space group I4/mmm."], "on_the_method": {"known_error": "This sort of defect wasn't checked systematically, but donors' levels deeper than 0.1 eV were 0.4 eV from measured ones on average, and anion vacancies' 0.6 eV; formation energies were 0.5 eV off for Schottky and Frenkel pairs, nearly all in halides, and a like calculation of neutral oxygen vacancies was 0.8 eV off."}}, "run_times": {"this_property": ["Our DFT code, r²SCAN single point, 2 runs (10 atoms): 6 s (48 k-points) and 16 s (6×6×6 k-mesh) on 4 vCPUs (AMD EPYC).", "Our DFT code, r²SCAN single point with band energies, 3 runs (10 atoms, 48 k-points): from 7 s (bands at 48 k-points) to 12 s (bands at 98 k-points) on 4 vCPUs (AMD EPYC), summing to 26 s.", "Our DFT code, HSE06 single point with band energies (10 atoms, 80 k-points, bands at 8 k-points): 2.4 min on 16 vCPUs (AMD EPYC).", "Our DFT code, r²SCAN single point with band energies (10 atoms, 100 k-points, bands at 4 k-points): 19 s on 4 vCPUs (AMD EPYC).", "Our DFT code, r²SCAN DFPT Γ-point phonons, permittivity and Born charges with their ground state (10 atoms, 80 k-points, further k-points of its own for the field's response): 72 s on 16 vCPUs (AMD EPYC).", "pydefect, finite-size charge corrections, 17 runs: 2 to 3 s each on 4 vCPUs, summing to 38 s.", "Its runs, timed or not, include those on the perfect crystal, and any on an element, but not those behind its hull of competing phases."]}}